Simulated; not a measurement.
{"formula": "C12H14N4O6", "space_group": "P-1", "property": "Bader charges", "method": {"name": "r²SCAN+rVV10, with Bader's analysis of the density", "program": "our DFT code", "known_error": "In our tests on over 100 crystals, our DFT code's and VASP's mean charges of an element differed by 0.01 e in the median, and by about 0.3 e at most, in perchlorates, where our DFT code's match a calculation with all the electrons."}, "notes": ["Sites are numbered by element in the order of the structure's list, and are given only where an element's atoms differ by 0.05 e or more.", "A Bader charge is not an oxidation state: in a salt it's usually smaller, and in an alloy it also counts how the atoms share the space.", "Our own script averages the atoms' charges, and gives any maximum of the density on a bond between two like atoms of a non-metal or metalloid to those atoms.", "The remaining notes are on the crystal's structure and ground state.", "In a crystal of molecules, the gap in r²SCAN+rVV10 was typically 35 to 45% narrower than by G₀W₀ in our tests."], "values": {"mean_charges_e": {"C": 0.85, "H": 0.17, "O": -1.23, "N": -1.3}, "charges_of_unlike_sites_e": {"C1": 1.45, "C2": 1.0, "C3": 0.44, "C4": -0.06, "C5": 1.73, "C6": 1.07, "C7": 0.32, "C8": 0.03, "C9": 1.92, "C10": 0.32, "C11": 1.64, "C12": 0.31, "H1": 0.64, "H2": 0.12, "H3": 0.09, "H4": 0.05, "H5": 0.11, "H6": 0.06, "H7": 0.19, "H8": 0.08, "H9": 0.06, "H10": 0.06, "H11": 0.11, "H12": 0.1, "H13": 0.09, "H14": 0.65, "N1": -1.28, "N2": -1.24, "N3": -1.33, "N4": -1.34}, "mean_basin_volumes_Å3": {"C": 7.7, "H": 5.1, "O": 17.2, "N": 11.6}}, "structure": {"cell": {"a": 7.616, "b": 7.906, "c": 11.952, "alpha": 78.5, "beta": 77.62, "gamma": 70.61}, "sites": [["C", "2i", 0.0212, 0.3926, 0.3031], ["C", "2i", 0.0261, 0.7366, 0.492], ["C", "2i", 0.0776, 0.2608, 0.3984], ["C", "2i", 0.1335, 0.7287, 0.9373], ["C", "2i", 0.1421, 0.8307, 0.8182], ["C", "2i", 0.2152, 0.0299, 0.516], ["C", "2i", 0.2184, 0.3244, 0.7521], ["C", "2i", 0.2297, 0.7289, 0.0181], ["C", "2i", 0.2531, 0.4628, 0.5524], ["C", "2i", 0.2945, 0.6063, 0.3491], ["C", "2i", 0.3457, 0.8492, 0.0055], ["C", "2i", 0.3861, 0.0532, 0.313], ["H", "2i", 0.017, 0.0359, 0.7184], ["H", "2i", 0.0485, 0.6375, 0.9522], ["H", "2i", 0.1156, 0.3409, 0.8306], ["H", "2i", 0.1985, 0.6301, 0.2881], ["H", "2i", 0.2253, 0.6353, 0.0975], ["H", "2i", 0.2389, 0.1944, 0.7261], ["H", "2i", 0.3171, 0.9068, 0.5473], ["H", "2i", 0.3307, 0.0317, 0.2421], ["H", "2i", 0.3511, 0.3322, 0.7674], ["H", "2i", 0.359, 0.7147, 0.3306], ["H", "2i", 0.4039, 0.4773, 0.3421], ["H", "2i", 0.4563, 0.1572, 0.2823], ["H", "2i", 0.4841, 0.9284, 0.3475], ["H", "2i", 0.4762, 0.1038, 0.9217], ["O", "2i", 0.0007, 0.9796, 0.8036], ["O", "2i", 0.1024, 0.3951, 0.2024], ["O", "2i", 0.2662, 0.7684, 0.7408], ["O", "2i", 0.3495, 0.9738, 0.9252], ["O", "2i", 0.3962, 0.3364, 0.5333], ["O", "2i", 0.4464, 0.8105, 0.0894], ["N", "2i", 0.0583, 0.1196, 0.5815], ["N", "2i", 0.1448, 0.4704, 0.6626], ["N", "2i", 0.1895, 0.6025, 0.4663], ["N", "2i", 0.232, 0.1095, 0.4061]], "relaxed_in": "r²SCAN+rVV10", "starting_structure": "a measured one from the Crystallography Open Database"}, "ground_state": {"method": "r²SCAN+rVV10", "program": "our DFT code", "energy_above_hull_meV_per_atom": 200, "magnetic_order": "none"}, "notes_on_the_results": {"notes": ["The basins leave out 4% of the cell, where the density is under 0.001 electrons per bohr³.", "The remaining notes are on the crystal's structure and ground state.", "Its volume ends 7% smaller than in the measured structure from which it began. The calculation leaves out thermal and zero-point expansion."]}, "run_times": {"this_property": ["Our DFT code, r²SCAN+rVV10 single point with Bader charges (72 atoms, 75 k-points): 58 s on 16 vCPUs (Intel Xeon)."]}}